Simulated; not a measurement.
{"material": "amorphous SiO₂/largely crystalline HfO₂ with an oxide layer of 50% Ac and 50% Ce, at 3.6×10¹⁴ cations/cm²", "family": "thinner and thicker dipole layers between amorphous silica and largely crystalline hafnia", "design": {"dopant": "Ce", "codopant": "Ac", "share": 50, "cations": 4}, "added_cations_1e14_per_cm2": {"Ac": 1.81, "Ce": 1.81}, "method": "Learned potentials made this structure. NEP89 quenched the two films, and PET-MAD relaxed them, and then, with every mass set to 25 u, melted the middle of the stack at 5000 K, held it at 3200 K for 4.5 ps, cooled it to 1400 K in 9 ps and then to 100 K, and relaxed it. r²SCAN at 500 eV (PAW, Γ point, dipole correction) then relaxed it for up to 12 steps, towards 0.12 eV/Å. Atoms tagged 0 stayed where the potentials put them, and those tagged 2 moved as one body. The undoped stacks' and crystalline oxides' values were calculated beforehand in the DFT code, with the same PAW files. A threshold shift is the vacuum step of a blank, which is the same stack with a layer of HfO₂, less this stack's. The blank's layer has as many cations as this one. What HSE06 adds to the blank is taken from a blank with eight. No cell was tested for whether bonds still join the silica to the hafnia.", "check_against_measurements": "At this dose the method failed its check. With La, Al and Y, mean shifts from the blank were 0.165 V off, where predicting no shift gives 0.166, though the three came out in the measured order. From the stack with no layer, which wasn't the check's zero, they were 0.05 V off. The measured values were interpolated or scaled from other doses, and the other elements and quantities are unchecked at this one. No measured shift was compared for Ac. No measured shift was compared for Ce.", "limits": "There is no silicon channel, gate metal or fixed charge, and the layer was put at the interface by hand. The potentials have no explicit long-range electrostatics. PET-MAD's energies favour large dipoles more than r²SCAN's do, so it probably exaggerates differences between layers. The slab's free faces can set its gap. The melt's height is fixed by an assumed volume for each oxide, which the added thickness mostly repeats.", "note": "This is one small glass. Its step scatters from glass to glass by 0.6 to 1.2 V, depending on the layer, so only the mean of many is a prediction. A state's shares are as the DFT code divides it among the atoms, and another division would give other shares.", "zero_of_the_shifts": "The blank only adds HfO₂ to HfO₂, which should shift nothing, yet its vacuum step lies 0.21 ± 0.05 V from that of the stack with no layer, for an unknown cause. So the zero of these shifts is unsure by about that much, and those from the blank were mostly more negative than the measured ones.", "threshold_shift_of_all_cells_V": {"mean": -0.385, "standard_error": 0.079, "cells": 124, "mean_from_the_stack_with_no_layer": -0.179}, "r2SCAN": {"vacuum_step_hafnia_less_silica_eV": -0.463, "slab_gap_eV": 1.041, "highest_filled_state_shares": {"O": 0.95, "Si": 0.0, "Hf": 0.05, "Ce": 0.0, "Ac": 0.0}, "lowest_empty_state_shares": {"O": 0.05, "Si": 0.0, "Hf": 0.0, "Ce": 0.95, "Ac": 0.0}, "threshold_shift_V": 0.172, "largest_force_left_eV_per_angstrom": 0.105, "dopants": {"Ac": {"effective_coordination_number": 5.28, "oxygen_bond_angstrom": 2.542, "share_of_its_oxygens_on_Si": 0.36, "share_of_its_oxygens_on_Hf": 0.73}, "Ce": {"effective_coordination_number": 4.41, "oxygen_bond_angstrom": 2.222, "share_of_its_oxygens_on_Si": 0.18, "share_of_its_oxygens_on_Hf": 0.82}}, "Si_O_Si_bridges": 44, "oxygens_on_one_Si": 8, "O_O_bonds": 0}, "structure_from_the_learned_potentials": {"cell_angstrom": [10.5, 10.5, 28.0], "elements": "O O O O Si O O Si O Si O Si O O O O O Si Si O O Si Si Si O Si O O O Si O O O Si Si O O O Si O Si O O Si O Si O O Si O O O O O Si O O O O O O Si O Si Si O O O Si O O Si O O Hf O O O O O Hf O Hf Hf O O O Hf Hf O Hf Hf O O Hf Hf O O O O O O O O O Hf O O Hf Hf O O O O O O O Hf O O O Hf Hf Hf O Hf Hf O O O Hf O O O Hf O O O Hf O Hf O Hf O Ce Ac O O Ac O O O Ce O O", "tags": "11101010110011101010101001111111010100000111000000000001100111001111000111221212221211212222211111112212122121221211212111211122221221122111212211111111111", "positions_angstrom": [[1.248, 8.218, 11.954], [7.951, 8.22, 9.871], [9.985, 3.992, 10.377], [5.884, 2.443, 5.553], [9.812, 2.418, 10.579], [0.564, 1.267, 5.468], [6.228, 1.529, 12.538], [8.22, 1.629, 8.353], [8.81, 5.96, 9.316], [3.811, 5.45, 10.602], [4.979, 0.571, 7.318], [3.121, 4.092, 7.736], [6.67, 9.68, 11.553], [0.612, 9.492, 9.728], [1.489, 0.272, 11.914], [8.508, 2.124, 5.313], [9.445, 9.678, 11.647], [9.2, 8.319, 5.93], [1.558, 8.408, 9.008], [8.0, 7.351, 5.324], [5.658, 0.956, 9.886], [5.835, 0.018, 8.571], [8.044, 8.824, 11.38], [1.862, 1.843, 8.83], [3.276, 1.653, 5.684], [4.375, 7.917, 9.052], [8.423, 1.934, 9.902], [3.31, 4.829, 9.183], [10.245, 6.156, 11.677], [1.179, 6.749, 11.244], [7.963, 5.144, 11.797], [1.188, 6.955, 9.638], [7.012, 6.582, 7.601], [9.16, 5.314, 10.747], [3.934, 6.487, 6.222], [3.073, 8.8, 9.422], [9.583, 1.3, 7.55], [5.411, 6.386, 5.528], [4.66, 1.943, 6.502], [0.157, 7.94, 5.281], [6.974, 6.236, 6.0], [9.673, 2.039, 12.131], [2.94, 1.691, 10.069], [6.447, 1.147, 14.134], [1.915, 0.639, 7.738], [9.534, 1.0, 5.946], [1.792, 3.168, 7.868], [2.84, 7.321, 5.363], [8.152, 7.243, 8.561], [7.395, 0.229, 8.165], [2.162, 9.77, 5.477], [4.149, 7.168, 7.664], [7.429, 4.682, 5.681], [3.195, 5.057, 6.448], [1.643, 8.293, 5.86], [4.166, 0.065, 11.778], [4.617, 6.836, 10.224], [9.048, 9.944, 5.679], [7.467, 2.858, 7.595], [8.048, 7.851, 12.672], [4.649, 4.591, 11.629], [5.708, 0.477, 11.42], [4.41, 3.12, 7.592], [1.981, 0.748, 6.093], [2.888, 1.114, 11.622], [2.472, 5.831, 11.564], [5.575, 8.968, 8.868], [2.987, 2.124, 12.878], [7.337, 3.072, 5.987], [9.196, 7.953, 7.533], [1.437, 8.235, 7.457], [0.549, 9.58, 11.349], [2.685, 9.564, 14.606], [8.099, 5.463, 17.268], [2.227, 0.533, 22.291], [0.475, 6.932, 22.716], [7.332, 10.268, 14.252], [2.231, 9.78, 20.707], [5.694, 6.22, 18.024], [5.728, 9.787, 20.704], [9.226, 0.534, 22.289], [5.728, 7.26, 20.904], [7.175, 7.366, 17.359], [5.727, 0.537, 22.288], [5.779, 3.659, 16.661], [7.512, 7.442, 15.155], [5.727, 2.01, 20.898], [9.505, 1.986, 14.044], [7.479, 8.374, 21.187], [7.478, 4.492, 22.66], [5.727, 5.786, 22.292], [0.479, 3.12, 21.189], [3.979, 4.491, 22.664], [0.492, 2.954, 19.069], [7.551, 4.007, 15.925], [8.961, 8.986, 14.816], [7.308, 0.521, 18.432], [1.222, 0.488, 17.786], [3.965, 3.264, 19.029], [6.603, 5.054, 14.36], [0.478, 4.49, 22.661], [9.228, 7.255, 20.895], [5.019, 0.889, 14.815], [7.481, 6.934, 22.714], [7.448, 8.443, 19.03], [7.478, 3.124, 21.187], [2.228, 7.252, 20.901], [8.847, 8.947, 16.768], [3.976, 8.372, 21.191], [9.413, 4.184, 18.498], [7.478, 9.742, 22.662], [0.476, 9.739, 22.658], [7.463, 3.516, 19.045], [2.228, 2.003, 20.9], [0.758, 2.69, 14.455], [9.285, 3.083, 16.721], [3.976, 6.932, 22.719], [5.656, 4.335, 18.544], [9.229, 2.006, 20.9], [3.764, 0.536, 18.253], [3.785, 6.984, 14.233], [2.314, 2.152, 18.383], [3.977, 3.123, 21.189], [1.92, 7.548, 15.018], [10.461, 7.745, 14.516], [2.232, 9.31, 18.431], [2.227, 5.783, 22.293], [5.727, 4.538, 20.706], [3.977, 1.683, 22.715], [3.979, 9.741, 22.664], [8.167, 5.99, 13.605], [7.476, 1.684, 22.713], [9.225, 9.783, 20.704], [10.12, 0.233, 14.621], [5.519, 9.986, 18.581], [9.228, 4.532, 20.703], [0.478, 1.681, 22.719], [0.278, 5.223, 17.53], [0.611, 4.247, 15.88], [2.194, 8.109, 16.837], [9.227, 5.786, 22.287], [5.783, 8.881, 16.896], [0.478, 8.369, 21.186], [2.23, 4.532, 20.708], [2.268, 1.043, 14.876], [5.209, 8.81, 14.609], [4.04, 8.602, 19.117], [0.413, 8.736, 19.086], [4.103, 4.621, 13.857], [0.513, 1.772, 9.74], [2.164, 2.923, 16.564], [1.816, 5.476, 14.934], [9.209, 10.214, 18.486], [9.287, 4.613, 14.593], [7.506, 2.291, 14.659]]}, "structure_after_r2SCAN": {"cell_angstrom": [10.5, 10.5, 28.0], "elements": "O O O O Si O O Si O Si O Si O O O O O Si Si O O Si Si Si O Si O O O Si O O O Si Si O O O Si O Si O O Si O Si O O Si O O O O O Si O O O O O O Si O Si Si O O O Si O O Si O O Hf O O O O O Hf O Hf Hf O O O Hf Hf O Hf Hf O O Hf Hf O O O O O O O O O Hf O O Hf Hf O O O O O O O Hf O O O Hf Hf Hf O Hf Hf O O O Hf O O O Hf O O O Hf O Hf O Hf O Ce Ac O O Ac O O O Ce O O", "tags": "11101010110011101010101001111111010100000111000000000001100111001111000111221212221211212222211111112212122121221211212111211122221221122111212211111111111", "positions_angstrom": [[1.213, 8.201, 11.939], [7.948, 8.233, 9.829], [9.988, 3.968, 10.358], [5.884, 2.443, 5.553], [9.808, 2.396, 10.59], [0.564, 1.267, 5.468], [6.166, 1.59, 12.46], [8.22, 1.629, 8.353], [8.85, 5.954, 9.247], [3.801, 5.425, 10.605], [4.979, 0.571, 7.318], [3.121, 4.092, 7.736], [6.669, 9.758, 11.433], [0.601, 9.488, 9.702], [1.486, 0.263, 11.877], [8.508, 2.124, 5.313], [9.439, 9.711, 11.602], [9.2, 8.319, 5.93], [1.548, 8.395, 9.005], [8.0, 7.351, 5.324], [5.622, 1.023, 9.823], [5.835, 0.018, 8.571], [8.032, 8.89, 11.302], [1.862, 1.843, 8.83], [3.276, 1.653, 5.684], [4.371, 7.899, 9.066], [8.418, 1.923, 9.901], [3.297, 4.848, 9.163], [10.208, 6.141, 11.638], [1.149, 6.729, 11.207], [7.919, 5.186, 11.678], [1.133, 6.95, 9.608], [7.012, 6.582, 7.601], [9.148, 5.289, 10.674], [3.934, 6.487, 6.222], [3.059, 8.766, 9.441], [9.583, 1.3, 7.55], [5.411, 6.386, 5.528], [4.66, 1.943, 6.502], [0.157, 7.94, 5.281], [6.974, 6.236, 6.0], [9.645, 2.016, 12.134], [2.937, 1.703, 10.065], [6.363, 1.121, 14.037], [1.915, 0.639, 7.738], [9.534, 1.0, 5.946], [1.792, 3.168, 7.868], [2.84, 7.321, 5.363], [8.152, 7.243, 8.561], [7.395, 0.229, 8.165], [2.162, 9.77, 5.477], [4.149, 7.168, 7.664], [7.429, 4.682, 5.681], [3.195, 5.057, 6.448], [1.643, 8.293, 5.86], [4.163, 0.048, 11.719], [4.621, 6.82, 10.237], [9.048, 9.944, 5.679], [7.467, 2.858, 7.595], [7.993, 7.906, 12.567], [4.598, 4.519, 11.608], [5.681, 0.539, 11.347], [4.41, 3.12, 7.592], [1.981, 0.748, 6.093], [2.88, 1.109, 11.61], [2.442, 5.833, 11.513], [5.555, 8.974, 8.88], [2.982, 2.094, 12.875], [7.337, 3.072, 5.987], [9.196, 7.953, 7.533], [1.437, 8.235, 7.457], [0.542, 9.585, 11.317], [2.581, 9.502, 14.338], [8.04, 5.428, 16.996], [2.132, 0.487, 21.923], [0.38, 6.886, 22.348], [7.267, 10.257, 14.077], [2.136, 9.734, 20.339], [5.587, 6.176, 17.694], [5.633, 9.741, 20.336], [9.132, 0.488, 21.921], [5.633, 7.214, 20.536], [7.064, 7.324, 17.026], [5.632, 0.491, 21.92], [5.613, 3.702, 16.26], [7.392, 7.408, 14.914], [5.632, 1.964, 20.53], [9.451, 1.912, 14.061], [7.384, 8.328, 20.819], [7.383, 4.446, 22.292], [5.632, 5.741, 21.924], [0.384, 3.074, 20.821], [3.884, 4.445, 22.296], [0.402, 2.808, 18.7], [7.465, 4.001, 15.648], [8.86, 8.93, 14.559], [7.188, 0.495, 17.995], [1.361, 0.462, 17.098], [3.888, 3.218, 18.678], [6.692, 5.058, 14.133], [0.383, 4.444, 22.293], [9.133, 7.209, 20.527], [4.933, 0.846, 14.703], [7.386, 6.888, 22.346], [7.326, 8.446, 18.689], [7.384, 3.078, 20.819], [2.133, 7.207, 20.533], [8.771, 8.827, 16.512], [3.882, 8.326, 20.823], [9.332, 4.108, 18.167], [7.383, 9.696, 22.294], [0.381, 9.693, 22.29], [7.356, 3.453, 18.655], [2.133, 1.957, 20.532], [0.758, 2.517, 14.375], [9.25, 2.99, 16.404], [3.881, 6.886, 22.351], [5.557, 4.298, 18.189], [9.134, 1.96, 20.532], [3.711, 0.497, 17.951], [3.688, 6.94, 14.089], [2.277, 2.119, 18.079], [3.882, 3.077, 20.821], [1.803, 7.49, 14.695], [10.22, 7.506, 14.255], [2.172, 9.266, 18.041], [2.132, 5.737, 21.925], [5.632, 4.492, 20.338], [3.882, 1.637, 22.347], [3.884, 9.695, 22.296], [8.323, 6.019, 13.46], [7.382, 1.638, 22.345], [9.13, 9.737, 20.336], [10.046, 0.122, 14.548], [5.436, 9.912, 18.216], [9.134, 4.486, 20.335], [0.383, 1.635, 22.351], [0.213, 5.163, 17.265], [0.601, 4.201, 15.622], [2.036, 8.003, 16.522], [9.132, 5.74, 21.919], [5.679, 8.808, 16.548], [0.384, 8.323, 20.818], [2.135, 4.486, 20.34], [2.253, 0.945, 14.867], [5.152, 8.735, 14.184], [3.936, 8.54, 18.74], [0.329, 8.821, 18.706], [4.113, 4.513, 13.912], [0.509, 1.757, 9.737], [2.271, 2.978, 16.299], [1.724, 5.436, 14.639], [9.066, 10.178, 18.141], [9.323, 4.492, 14.365], [7.427, 2.223, 14.581]]}, "run_times": ["melt and quench of 2 cells with the learned potential PET-MAD, 64 runs (155 atoms): 1,849 to 4,348 s each on 4 vCPUs (AMD EPYC, Intel Xeon).", "r²SCAN relaxation, 128 runs (155 atoms): 403 to 8,822 s each on 16 vCPUs (AMD EPYC, Intel Xeon).", "HSE06 single point, 4 runs (155 atoms): 722 to 1,228 s each on 16 vCPUs (AMD EPYC, Intel Xeon)."]}